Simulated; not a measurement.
{"formula": "GeO2", "space_group": "P4_12_12", "property": "point defect", "of": {"defect": "Cr on Ge's site"}, "method": {"name": "HSE06 supercell at one k-point, with the atoms held where r²SCAN left them after a search in PBEsol, and corrected for its size", "program": "VASP 6.6.1, with our DFT code for the band gap and the permittivities, and pydefect 0.10.1 for the correction", "known_error": "Twelve levels of V to Ni in five semiconductors, none an oxide or halide, lay 0.2 eV too near the valence band on average and up to 0.75."}, "notes": ["Charges from +2 to −2 were calculated, in a supercell of 48 atoms whose images lie 10.0 Å apart. There, at one mean-value k-point, away from Γ, VASP relaxed 25 defect structures with PBEsol, and then, with r²SCAN, the best at each charge that the defect held. A relaxation stops, often at its first step in the second functional, once it is predicted to gain under 4 meV more in the first or 8 meV in the second, and that gain is counted. One that runs out of steps may have up to 50 meV left. The size correction (after Kumagai and Oba) uses a static permittivity of 4.7 to 5.7 by axis.", "VASP then ran HSE06 on four of the defect's structures and on the perfect cell, with the atoms held. Those are the states that were stable in r²SCAN or might become so, with any other spin that lay lowest in PBEsol but that neither of the two could hold, and the hybrid hasn't tested any other charge. The valence-band top is the perfect cell's highest level, moved by r²SCAN's step from its k-point to the true top, and the gap of 5.4 eV is HSE06's by our DFT code.", "Where Cr has a partly filled d or f shell, its levels are less sure, since its structures and spins come from semilocal functionals, and a hybrid too can misplace such a shell.", "Only the nearest neighbours are listed, so longer bonds may be left out.", "The remaining notes are on the crystal's structure and ground state.", "The gap in r²SCAN is typically 20 to 30% too narrow, by our tests."], "caution": "Some of these results are doubtful; see the notes after them.", "values": {"host_band_gap_eV": 5.45, "stable_charges": [2, 1, 0, -1], "transition_levels": [{"charges": "+2/+1", "above_valence_band_eV": 0.31, "below_conduction_band_eV": 5.14}, {"charges": "+1/0", "above_valence_band_eV": 1.99, "below_conduction_band_eV": 3.46}, {"charges": "0/-1", "above_valence_band_eV": 4.75, "below_conduction_band_eV": 0.7}]}, "structure": {"cell": {"a": 4.98, "c": 7.11}, "sites": [["Ge", "4a", 0.1742, 0.1742, 0], ["O", "8b", 0.1671, 0.7742, 0.4573]], "relaxed_in": "r²SCAN", "starting_structure": "a calculated one from the Materials Project"}, "ground_state": {"method": "r²SCAN", "program": "our DFT code", "energy_above_hull_meV_per_atom": 72, "magnetic_order": "none"}, "notes_on_the_results": {"notes": ["As the Fermi level rises through the gap, the defect's charge goes from +2 to +1, then 0, then −1. (+2/+1) lies 0.31 eV above the valence-band top and 5.14 eV below the conduction-band bottom. (+1/0) lies 1.99 eV above the valence-band top and 3.46 eV below the conduction-band bottom. (0/−1) lies 4.75 eV above the valence-band top and 0.70 eV below the conduction-band bottom.", "Counting from the valence-band top, the study from r²SCAN's energies, in the same gap, has (+2/+1) at 0.86 eV; (+1/0) at 2.43 eV; (0/−1) at 5.05 eV.", "At a charge of +2, it has 4 O at 1.65 Å, where Ge had 4 O at 1.75 Å. At a charge of +1, with one unpaired electron and 90% of the atoms' spin on one Cr, it has 4 O at 1.69 Å, where Ge had 4 O at 1.75 Å. At a charge of 0, with two unpaired electrons and 95% of the atoms' spin on one Cr, it has 4 O at 1.76 Å, where Ge had 4 O at 1.75 Å. At a charge of −1, with three unpaired electrons and 96% of the atoms' spin on one Cr, it has 4 O at 1.83 to 1.86 Å, where Ge had 4 O at 1.75 Å.", "At a charge of +2, HSE06 leaves a force of 0.8 eV/Å, net of any in the perfect cell, on an atom, so that state might gain up to some tenths of an eV by relaxing.", "HSE06 often makes so wide a gap too narrow, by a few tenths of an eV or, in the widest, by over 2 eV, so levels may lie further from one edge or both than is given, and one just inside the true gap may be missed.", "The remaining notes are on the crystal's structure and ground state.", "The crystal lies 72 meV per atom above another structure of this formula, one from the Materials Project in space group P4_2/mnm."]}, "run_times": {"this_property": ["Our DFT code, r²SCAN single point (12 atoms, 64 k-points): 4 s on 4 vCPUs (AMD EPYC 9R45).", "Our DFT code, HSE06 single point (12 atoms, 32 k-points): 11 s on 16 vCPUs (AMD EPYC).", "Our DFT code, r²SCAN single point with band energies (12 atoms, 108 k-points, bands at 4 k-points): 6 s on 4 vCPUs (Intel Xeon 6975P-C).", "Our DFT code, r²SCAN DFPT Γ-point phonons, permittivity and Born charges with their ground state (12 atoms, 64 k-points, further k-points of its own for the field's response): 24 s on 16 vCPUs (AMD EPYC).", "pydefect, finite-size charge corrections, 27 runs: 2 to 3 s each on 4 vCPUs, summing to 64 s.", "Its runs, timed or not, include those on the perfect crystal, and the semilocal search for the defect's structures."]}}